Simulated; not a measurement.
{"material": "amorphous B₄₃N₂₇Si₁₆H₁₄ at 2.610 g/cm³", "family": "covalent amorphous films", "design": {"base": "B", "second": "Si", "second_percent": 16, "third": "N", "third_percent": 27, "fourth": "H", "fourth_percent": 14, "packing": 96}, "nominal_atomic_percent": {"B": 43.0, "H": 14.0, "N": 27.0, "Si": 16.0}, "method": "One cell of this glass, which learned potentials quenched from the melt and DFT then relaxed. One cell's values scatter about the glass's. Springs hindered gas molecules from forming while it was hot, and where there is Si they also hinder any O from bonding to C or H. The density is an input. So fast a quench leaves far more dangling bonds than a real film has, and the composition may really crystallise or unmix. VASP then calculated the cells in r²SCAN+rVV10 at one k-point, without spin. A cell counts as relaxed if no force is over 0.15 eV/Å. A learned potential proposes how the ions follow a strain or a field, and directions in which it slides are pinned. That can leave one cell's modulus a fifth too high. The moduli are Voigt's averages, an upper bound. Neighbours are counted within 0.4 Å of the sum of their covalent radii but not across four-membered rings, and their means are over the atoms other than hydrogen. The mean bond length averages each kind of bond's median, and leaves out bonds to hydrogen. The formation energy is from the elements' crystals and molecules, whose runs had their own cutoff and k-meshes, with no correction. The electrons' responses are plain r²SCAN's. The spectrum is of independent electrons on a finer mesh, with the empty bands raised by HSE06's shift. The index is at 633 nm, from ε∞ in a finite field, with that spectrum's dispersion. A defect's absorption can pull a cell's index below √ε∞.", "check_against_measurements": {"summary": "Against measurements on deposited films, at their measured densities, this method's mean error, and its root-mean-square error in a change, were: Young's modulus 15% high and 31% (9 cases, and 4 with no value); index 31% high and 76% (10 cases, and 7 with no value); dielectric constant κ 4% low and 23% (13 cases, and 1 with no value). Over amorphous materials of all sorts, they were 1% high and 2% for 50 bond lengths, and 1% high and 13% for 53 coordination numbers. The index did no better than predicting no change. No formation energy or thermal conductivity was compared.", "properties": {"Young's modulus": {"bar": "missed, with an error in a change of 31%, against a bar of 22% and 143% for predicting no change", "least_change_taken_as_resolved": "37%"}, "dielectric constant κ": {"bar": "missed, with an error in a change of 23%, against a bar of 15% and 40% for predicting no change", "least_change_taken_as_resolved": "27%"}, "mean bond length": {"bar": "missed, with an error in a change of 2.7% among films, against a bar of 2% and 22% for predicting no change", "least_change_taken_as_resolved": "4%"}, "mean coordination number": {"bar": "missed, with an error in a change of 13% (15% among films), against a bar of 10% and 69% for predicting no change", "least_change_taken_as_resolved": "17%"}}, "failed": {"refractive index": "an error in a change of 76%, against a bar of 3.5% and 18% for predicting no change"}}, "atoms_in_the_cell": {"B": 49, "H": 16, "N": 31, "Si": 18}, "density_g_per_cm3": 2.61, "youngs_modulus_gpa": 229.773, "mean_coordination": 4.041, "mean_bond_length_angstrom": 1.719, "formation_energy_ev_per_atom": -0.329, "pressure_gpa": 8.972, "bulk_modulus_gpa": 164.001, "shear_modulus_gpa": 90.713, "hse06_gap_between_levels_at_gamma_ev": 0.414, "failures": ["It gave no response to a field. Its ε∞ was very uneven or far too large, as a level in the gap can make it, and is left out."], "structure_from_the_learned_potential": {"cubic_cell_side_angstrom": 9.814, "positions_angstrom": {"B": [[3.51, 8.74, 5.213], [2.464, 4.875, 5.112], [5.821, 5.31, 7.663], [7.466, 8.235, 8.982], [4.444, 4.979, 5.281], [0.198, 3.701, 8.627], [3.195, 2.672, 6.301], [1.34, 1.146, 8.313], [5.531, 3.776, 0.881], [6.123, 0.116, 1.483], [9.318, 9.564, 3.471], [5.393, 2.815, 7.269], [6.735, 1.848, 1.64], [8.867, 0.974, 2.366], [2.657, 9.393, 0.727], [2.72, 0.262, 2.238], [2.06, 8.076, 7.965], [0.074, 7.455, 6.489], [6.422, 5.602, 5.298], [8.255, 0.018, 9.376], [0.186, 4.438, 6.203], [1.527, 5.757, 7.804], [5.889, 4.603, 3.128], [7.77, 0.614, 1.12], [9.319, 2.657, 2.682], [4.27, 7.326, 2.009], [7.922, 6.278, 5.338], [2.311, 0.024, 7.652], [3.73, 7.896, 0.503], [2.868, 0.874, 9.272], [2.047, 7.959, 9.776], [7.546, 8.779, 0.805], [2.194, 3.939, 0.435], [4.113, 2.79, 2.686], [3.123, 8.753, 6.805], [8.325, 3.213, 4.817], [4.05, 5.113, 1.551], [5.051, 8.164, 4.794], [3.123, 2.535, 0.046], [3.21, 7.098, 8.765], [9.739, 0.201, 8.646], [0.115, 3.87, 1.335], [0.371, 0.307, 4.818], [1.531, 9.474, 9.168], [8.896, 1.222, 4.049], [5.498, 7.349, 6.111], [7.925, 3.511, 7.272], [9.74, 1.775, 7.783], [8.163, 6.148, 7.8]], "H": [[7.286, 4.704, 8.9], [6.668, 5.652, 1.459], [0.094, 1.909, 6.616], [5.838, 1.157, 9.001], [1.14, 3.764, 3.297], [4.316, 2.504, 0.268], [2.092, 2.27, 6.375], [4.396, 7.355, 9.221], [0.343, 1.585, 4.648], [4.684, 6.149, 2.143], [6.774, 2.239, 2.763], [0.1, 0.117, 2.293], [2.736, 1.612, 4.546], [6.572, 8.06, 0.071], [8.88, 3.162, 1.365], [5.659, 6.17, 8.474]], "N": [[2.597, 4.971, 1.449], [5.752, 4.645, 4.518], [0.666, 4.568, 7.56], [8.568, 6.658, 6.533], [0.935, 3.147, 2.503], [9.593, 5.368, 1.698], [4.88, 3.947, 2.321], [3.398, 3.94, 5.712], [8.265, 7.748, 1.565], [1.1, 7.076, 7.47], [2.846, 5.723, 8.405], [4.82, 4.883, 0.32], [5.067, 4.037, 7.821], [7.646, 9.494, 6.382], [0.81, 3.79, 0.081], [5.376, 5.906, 6.316], [3.415, 5.793, 4.55], [7.855, 1.874, 4.788], [4.311, 1.918, 6.913], [1.016, 5.013, 5.132], [8.706, 6.539, 4.084], [8.79, 2.853, 8.379], [1.53, 7.045, 3.303], [6.554, 2.866, 0.558], [6.794, 2.424, 7.154], [7.387, 4.873, 7.897], [6.874, 5.342, 2.4], [8.688, 3.859, 6.027], [8.291, 6.926, 8.977], [8.692, 3.707, 3.549], [1.051, 7.081, 0.53]], "Si": [[6.426, 8.673, 7.335], [8.113, 8.079, 3.23], [4.624, 9.738, 0.113], [3.248, 7.292, 3.738], [8.443, 5.242, 2.959], [4.375, 0.31, 7.623], [9.22, 6.811, 0.549], [3.8, 4.381, 8.861], [7.266, 1.834, 9.069], [5.811, 8.337, 2.985], [1.445, 6.157, 1.868], [0.601, 6.679, 4.683], [9.408, 9.478, 6.561], [4.656, 0.905, 2.65], [5.013, 0.311, 4.811], [6.911, 1.12, 5.927], [2.274, 0.197, 4.182], [2.397, 2.197, 2.089]]}}, "structure_relaxed_by_dft": {"cubic_cell_side_angstrom": 9.814, "positions_angstrom": {"B": [[3.533, 8.668, 5.313], [2.469, 4.873, 5.102], [5.819, 5.249, 7.624], [7.423, 8.204, 8.984], [4.465, 4.906, 5.227], [0.171, 3.709, 8.616], [3.166, 2.647, 6.285], [1.343, 1.103, 8.27], [5.544, 3.848, 0.85], [6.107, 0.14, 1.535], [9.373, 9.541, 3.469], [5.367, 2.763, 7.245], [6.714, 1.894, 1.623], [8.906, 0.922, 2.4], [2.618, 9.399, 0.766], [2.734, 0.286, 2.283], [1.953, 8.095, 8.021], [0.022, 7.487, 6.547], [6.446, 5.509, 5.282], [8.183, 0.043, 9.379], [0.184, 4.447, 6.204], [1.516, 5.759, 7.805], [5.923, 4.565, 3.118], [7.778, 0.641, 1.177], [9.309, 2.683, 2.638], [4.267, 7.359, 2.005], [7.92, 6.268, 5.331], [2.287, 9.751, 7.626], [3.725, 7.937, 0.495], [2.793, 0.878, 9.306], [2.068, 7.945, 9.781], [7.518, 8.808, 0.802], [2.191, 3.974, 0.422], [4.097, 2.864, 2.707], [3.218, 8.535, 6.972], [8.343, 3.198, 4.814], [4.071, 5.155, 1.534], [5.074, 8.148, 4.793], [3.097, 2.551, 0.012], [3.258, 7.175, 8.604], [9.708, 0.218, 8.68], [0.12, 3.892, 1.319], [0.399, 0.271, 4.835], [1.51, 9.478, 9.201], [8.976, 1.204, 4.08], [5.459, 7.305, 6.129], [7.921, 3.496, 7.245], [9.689, 1.702, 7.75], [8.116, 6.136, 7.796]], "H": [[7.265, 4.671, 8.88], [6.671, 5.729, 1.494], [0.157, 1.912, 6.616], [5.774, 1.2, 8.991], [1.161, 3.74, 3.262], [4.298, 2.537, 0.151], [2.05, 2.306, 6.437], [4.404, 7.483, 9.125], [0.371, 1.58, 4.652], [4.689, 6.188, 2.172], [6.855, 2.341, 2.719], [0.133, 0.057, 2.291], [2.705, 1.559, 4.661], [6.507, 8.062, 0.055], [8.865, 3.145, 1.352], [5.633, 6.116, 8.419]], "N": [[2.607, 4.997, 1.425], [5.816, 4.509, 4.521], [0.651, 4.568, 7.563], [8.518, 6.689, 6.537], [0.929, 3.138, 2.465], [9.602, 5.375, 1.699], [4.869, 3.999, 2.304], [3.387, 3.899, 5.669], [8.279, 7.779, 1.537], [1.032, 7.064, 7.515], [2.863, 5.758, 8.332], [4.838, 4.955, 0.302], [5.046, 3.984, 7.803], [7.62, 9.464, 6.344], [0.797, 3.789, 0.062], [5.381, 5.85, 6.273], [3.447, 5.744, 4.496], [7.899, 1.839, 4.775], [4.296, 1.86, 6.856], [1.021, 5.048, 5.147], [8.712, 6.557, 4.082], [8.781, 2.825, 8.35], [1.542, 7.062, 3.335], [6.522, 2.904, 0.523], [6.781, 2.392, 7.119], [7.367, 4.842, 7.874], [6.885, 5.355, 2.412], [8.689, 3.86, 6.012], [8.252, 6.888, 8.987], [8.7, 3.695, 3.548], [1.055, 7.079, 0.525]], "Si": [[6.42, 8.625, 7.327], [8.137, 8.088, 3.206], [4.601, 9.767, 0.177], [3.271, 7.278, 3.744], [8.455, 5.24, 2.968], [4.361, 0.28, 7.677], [9.222, 6.815, 0.537], [3.822, 4.452, 8.838], [7.22, 1.849, 9.036], [5.833, 8.363, 3.0], [1.458, 6.181, 1.877], [0.597, 6.723, 4.72], [9.36, 9.537, 6.569], [4.688, 1.009, 2.719], [4.954, 0.321, 4.871], [6.902, 1.095, 5.878], [2.315, 0.15, 4.242], [2.419, 2.217, 2.037]]}}, "run_times": ["melt and quenches on learned NEPs in LAMMPS, and an anneal on PET-MAD-S 1.6, 6 runs (110 to 114 atoms): 5,798 to 7,456 s each on 4 vCPUs (AMD EPYC).", "r²SCAN+rVV10 relaxation in VASP, 6 runs (110 to 114 atoms): 341 to 642 s each on 16 vCPUs (AMD EPYC, Intel Xeon).", "r²SCAN response to a field in VASP, 4 runs (110 to 114 atoms): 340 to 782 s each on 16 vCPUs (AMD EPYC, Intel Xeon).", "r²SCAN+rVV10 force constants in VASP, 4 runs (110 to 114 atoms): 412 to 802 s each on 16 vCPUs (AMD EPYC).", "r²SCAN+rVV10 elastic constants in VASP, 6 runs (110 to 114 atoms): 509 to 1,185 s each on 16 vCPUs (AMD EPYC, Intel Xeon).", "HSE06 levels in VASP, 4 runs (110 to 114 atoms): 43 to 94 s each on 16 vCPUs (AMD EPYC, Intel Xeon).", "r²SCAN optical spectrum in VASP, 4 runs (110 to 114 atoms): 175 to 347 s each on 16 vCPUs (AMD EPYC, Intel Xeon)."]}